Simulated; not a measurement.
{"formula": "KH3Se2O8", "space_group": "P2_1/c", "property": "Bader charges", "method": {"name": "r²SCAN, with Bader's analysis of the density", "program": "our DFT code", "known_error": "In our tests on over 100 crystals, our DFT code's and VASP's mean charges of an element differed by 0.01 e in the median, and by about 0.3 e at most, in perchlorates, where our DFT code's match a calculation with all the electrons."}, "notes": ["Sites are numbered by element in the order of the structure's list, and are given only where an element's atoms differ by 0.05 e or more.", "A Bader charge is not an oxidation state: in a salt it's usually smaller, and in an alloy it also counts how the atoms share the space.", "Our own script averages the atoms' charges, and gives any maximum of the density on a bond between two like atoms of a non-metal or metalloid to those atoms.", "The remaining notes are on the crystal's structure and ground state.", "The gap in r²SCAN is typically 20 to 30% too narrow, by our tests."], "values": {"mean_charges_e": {"K": 0.91, "H": 0.66, "Se": 2.95, "O": -1.1}, "charges_of_unlike_sites_e": {"O1": -1.12, "O2": -1.08, "O3": -1.11, "O4": -1.12, "O5": -1.09, "O6": -1.06, "O7": -1.11, "O8": -1.12}, "mean_basin_volumes_Å3": {"K": 19.9, "H": 1.4, "Se": 8.5, "O": 18.0}}, "structure": {"cell": {"a": 7.87, "b": 11.998, "c": 8.688, "beta": 111.07}, "sites": [["K", "4e", 0.1343, 0.2473, 0.0471], ["H", "4e", 0.2288, 0.5744, 0.4996], ["H", "4e", 0.2602, 0.6254, 0.8465], ["H", "4e", 0.3504, 0.571, 0.2029], ["Se", "4e", 0.0564, 0.4996, 0.2549], ["Se", "4e", 0.4315, 0.7163, 0.0763], ["O", "4e", 0.0485, 0.62, 0.7645], ["O", "4e", 0.0697, 0.1095, 0.278], ["O", "4e", 0.192, 0.0041, 0.649], ["O", "4e", 0.1933, 0.4964, 0.4625], ["O", "4e", 0.2497, 0.7098, 0.5442], ["O", "4e", 0.3782, 0.2206, 0.8802], ["O", "4e", 0.3975, 0.6345, 0.9066], ["O", "4e", 0.46, 0.626, 0.2347]], "relaxed_in": "r²SCAN", "starting_structure": "a measured one from the Crystallography Open Database"}, "ground_state": {"method": "r²SCAN", "program": "our DFT code", "energy_above_hull_meV_per_atom": 2, "magnetic_order": "none"}, "notes_on_the_results": {"notes": ["The basins leave out 3% of the cell, where the density is under 0.001 electrons per bohr³."]}, "run_times": {"this_property": ["Our DFT code, r²SCAN single point with Bader charges (56 atoms, 48 k-points): 34 s on 16 vCPUs (AMD EPYC)."]}}